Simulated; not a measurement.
{"title": "H* + H* → H₂(g), at neighbouring atoms of two dimers in one row (Ge–H and Ge–H) on Ge(001)-2×1, with one Sb atom as the first atom's partner in its dimer", "sort": "recombinative desorption", "process": "epitaxy on Ge from the vapour, or its doping, pretreatment or contamination", "equation": "H* + H* → H₂(g)", "surface": "Ge(001)-2×1, with one Sb atom as the first atom's partner in its dimer: rows of dimers, eight to a cell. It is clean but for the reacting site. The site is neighbouring atoms of two dimers in one row (Ge and Ge), which each bear H. In the equation, * marks a group on the surface.", "series": [{"series": "recombinative desorption, as a guest atom changes (reaction: H* + H* → H₂(g); crystal: Ge; face: (001)-2×1; cover of the other sites: none; at neighbouring atoms of two dimers in one row (Ge–H and Ge–H))", "what_changes": "a guest atom", "here": "with one Sb atom as the first atom's partner in its dimer"}, {"series": "recombinative desorption, as the crystal changes (reaction: H* + H* → H₂(g); face: (001)-2×1; cover of the other sites: none; site: neighbouring atoms of two dimers in one row; a guest atom: with one Sb atom as the first atom's partner in its dimer)", "what_changes": "the crystal", "here": "Ge, at neighbouring atoms of two dimers in one row (Ge–H and Ge–H)"}, {"series": "recombinative desorption, as the reaction changes (crystal: Ge; face: (001)-2×1; cover of the other sites: none; site: neighbouring atoms of two dimers in one row; a guest atom: with one Sb atom as the first atom's partner in its dimer)", "what_changes": "the reaction", "here": "H* + H* → H₂(g), at neighbouring atoms of two dimers in one row (Ge–H and Ge–H)"}, {"series": "recombinative desorption, as the cover of the other sites changes (reaction: H* + H* → H₂(g); crystal: Ge; face: (001)-2×1; a guest atom: with one Sb atom as the first atom's partner in its dimer; at neighbouring atoms of two dimers in one row (Ge–H and Ge–H))", "what_changes": "the cover of the other sites", "here": "none"}], "method": {"slab": "The slab has 7 atomic layers, and was built at the bulk's r²SCAN+rVV10 lattice constants. Its lowest two layers are held, as is the underside's ending of H. The top's reconstruction and cover were chosen, and weren't tested against others. For this record DFT relaxed all but the 64 held atoms of the slab's 146 (Ge₁₁₁SbH₃₄), in a periodic cell of 16.00 by 16.00 Å at 90° (2.56 nm²) that is 22.5 Å high.", "dft": "Plane-wave PAW DFT in our DFT code, with a cutoff of 510 eV (around which the plane waves fade out), the single k-point (0.25, 0.25), Gaussian smearing of 0.02 eV and a dipole correction. Each gas is one molecule in a box, at the same cutoff. Structures were converged on r²SCAN+rVV10's own forces, to 0.03 eV/Å unless a doubt says otherwise, by our optimiser, in which a learned potential only chooses the next point. Each energy is then a single point with a search for lower electronic states, magnetic ones included. The values in HSE06-D3(BJ), rev-vdW-DF2 and RPBE are such single points on r²SCAN+rVV10's structures, and not those methods' own minima or saddles. RPBE has no dispersion term, so can put a state that dispersion binds, as it does a large adsorbed molecule, far too high.", "search": "Paths were searched with the potential PET-MAD (PET-MAD-S 1.6, learned from r²SCAN without spin), with D3(BJ) added. From 1 choice of reacting atoms it relaxed 95 poses with the bonds half made, tried to climb from 1 of them to saddles, and drove the bonds from 10 other starts, and found 11 paths, repeats included. One of the lowest paths was then tried in DFT. Each saddle has a negative curvature in DFT, and was followed down on both sides. A lower path, or another reaction altogether, may exist.", "zero_point_terms": "They are harmonic, from the vibrations of 9 atoms at and around the reacting bonds, with all the others held. Each is for r²SCAN+rVV10's own states, and needn't suit a method whose value is between others.", "warnings": "The optimiser's points go through the program's interface for dynamics, which can warn of a trajectory's energy whenever the search jumps to an unrelated structure. A real change of electronic state at a given structure shows against its single point, and is then listed as a doubt."}, "known_errors": ["This sort of step missed our check against measurements. Against 6 measured barriers to the desorption of H₂ from Si, Ge and diamond, and of HCl and HBr from Ge, with zero-point terms added and the lowest of our mechanisms for each, r²SCAN+rVV10 was off by 0.33 eV on average (15% of their mean size), and too high in 4. On the same structures the error was 0.34 eV (15%) in HSE06-D3(BJ), 0.43 eV (19%) in rev-vdW-DF2, 0.49 eV (21%) in RPBE. Of 8 differences over 0.3 eV between those cases, r²SCAN+rVV10 had the right sign in 8, and was off by 0.63 eV (39%) on average. Most of the references rest on desorption peaks with an assumed prefactor, and are uncertain by about 15%. The largest misses, on diamond, are each for one mechanism. ", "In 94 random steps of this kind, a second search with two to four times the tries found a path more than 0.1 eV lower, or one with no barrier, in 6, where barriers averaged 1.0 eV. Six slower ones hadn't ended, and neither search can find a mechanism that wasn't among its routes.", "On our structures, mostly of non-metals, VASP's single points repeated 133 of r²SCAN+rVV10's barriers to 0.008 eV on average (1% of their mean size), and 159 reaction energies to 0.012 eV (1%). A finer k-mesh moved such values by under 0.01 eV on average (under 1%), and by 0.17 eV at most.", "Energies are electronic ones, extrapolated to no smearing, with no zero-point, thermal or entropy terms and no spin–orbit coupling. They hold for this slab and coverage, and the slab's size wasn't varied for this case."], "reacting_bonds": {"site_and_mechanism": "the two groups join and leave", "bonds_to_form": ["H145–H146"], "bonds_to_break": ["Ge11–H145", "Ge15–H146"]}, "outcome": "One saddle was found on the path.", "values": [{"quantity": "barrier", "definition": "The energy of the saddle less that of the surface before the step.", "eV": {"r²SCAN+rVV10": 1.64, "HSE06-D3(BJ)": 1.7, "rev-vdW-DF2": 1.33, "RPBE": 1.39}, "agreement": "The slab's 3 methods with dispersion span 0.37 eV, or 23% of r²SCAN+rVV10's value.", "zero_point_term_to_add_eV": {"r²SCAN+rVV10": -0.1}}, {"quantity": "reverse barrier", "definition": "The energy of the saddle less that of the path's end.", "eV": {"r²SCAN+rVV10": 0.38, "HSE06-D3(BJ)": 0.5, "rev-vdW-DF2": 0.5, "RPBE": 0.61}, "agreement": "The slab's 3 methods with dispersion span 0.12 eV, or 32% of r²SCAN+rVV10's value.", "zero_point_term_to_add_eV": {"r²SCAN+rVV10": -0.01}}, {"quantity": "reaction energy", "definition": "The energy of the products apart less that of the surface before the step. It's negative where the step releases energy. The surface after is the lowest of 3 relaxed forms.", "eV": {"r²SCAN+rVV10": 1.31, "HSE06-D3(BJ)": 1.29, "rev-vdW-DF2": 0.88, "RPBE": 0.76}, "agreement": "The slab's 3 methods with dispersion agree on the sign, and span 0.43 eV, or 33% of r²SCAN+rVV10's value. RPBE, without dispersion, has the same sign as r²SCAN+rVV10.", "zero_point_term_to_add_eV": {"r²SCAN+rVV10": -0.13}}, {"quantity": "reaction energy before anything leaves", "definition": "The energy of the path's end less that of the surface before the step.", "eV": {"r²SCAN+rVV10": 1.25, "HSE06-D3(BJ)": 1.2, "rev-vdW-DF2": 0.82, "RPBE": 0.78}, "agreement": "The slab's 3 methods with dispersion agree on the sign, and span 0.43 eV, or 34% of r²SCAN+rVV10's value. RPBE, without dispersion, has the same sign as r²SCAN+rVV10.", "zero_point_term_to_add_eV": {"r²SCAN+rVV10": -0.09}}, {"quantity": "desorption energy of what leaves", "definition": "The energy of the products apart less that of the path's end. It includes the surface's relaxation afterwards, and no barrier to it was searched for.", "eV": {"r²SCAN+rVV10": 0.06, "HSE06-D3(BJ)": 0.09, "rev-vdW-DF2": 0.06, "RPBE": -0.02}, "agreement": "The slab's 3 methods with dispersion agree on the sign, and span 0.03 eV.", "zero_point_term_to_add_eV": {"r²SCAN+rVV10": -0.04}}], "rate_constants": {"about": "log₁₀ of rates in s⁻¹ over one saddle at one site, by harmonic transition-state theory. Each takes its method's energies, and r²SCAN+rVV10's quantum vibrations of the atoms that the zero-point terms cover, with those under 50 cm⁻¹ raised to that. The spread is that of the methods with dispersion. It isn't the whole error, since tunnelling, other paths, anharmonic motion and the other atoms' entropy are left out. None is given where a barrier is too low for the theory, or from a molecule that the method binds by under 3kT. They haven't been checked against measurements, and aren't rates of growth or etching.", "tables": [{"of": "From the surface before the step over the saddle.", "rates": [{"celsius": 300, "log10_per_second": {"r²SCAN+rVV10": -0.4, "HSE06-D3(BJ)": -1.0, "rev-vdW-DF2": 2.3, "RPBE": 1.7}, "spread_in_decades": 3.3}, {"celsius": 400, "log10_per_second": {"r²SCAN+rVV10": 1.6, "HSE06-D3(BJ)": 1.1, "rev-vdW-DF2": 3.9, "RPBE": 3.5}, "spread_in_decades": 2.8}, {"celsius": 500, "log10_per_second": {"r²SCAN+rVV10": 3.1, "HSE06-D3(BJ)": 2.7, "rev-vdW-DF2": 5.2, "RPBE": 4.7}, "spread_in_decades": 2.5}]}]}, "notes": ["Where two minima follow each other on the path, the saddle between them wasn't located. They can differ in conformation or in bonding."], "states": {"about": "All of these are r²SCAN+rVV10's, unless a key names another method. An atom's number is its place in the cell, and a bonded neighbour is any atom within about 1.3 times the sum of the covalent radii, which at a saddle can be a mere contact. Energies count from the surface before the step, with any arriving gas far away. An imaginary wavenumber is from DFT's curvature along a direction that the optimiser's model gave, so its size is a lower limit. Stiff vibrations are the harmonic ones above 1300 cm⁻¹, of the atoms around the reacting bonds alone. Bader's charges are left out where their basins were doubtful, and on a slab with covalent bonds between like atoms, where their signs can mislead. Löwdin's are on another scale, and are too positive by the electrons that their orbitals miss, as their mean shows. Atoms' moments are Hirshfeld's. A slab's gap and edges are those of the whole thin slab at its k-points, surface states and underside included, so they aren't the material's own. Those points omit Γ, so they can overstate even the slab's gap, and serve only to compare states. Where a molecule has no bound empty level, its LUMO is a state of its box. The dipole is the whole cell's, and is positive where its positive end is on top.", "in_order": [{"state": "the surface before the step", "is": "a minimum", "energy_eV": 0.0, "lengths_Å": {"H145–H146": 4.01, "Ge11–H145": 1.54, "Ge15–H146": 1.54}, "stiff_vibrations_per_cm": [2044, 2049], "bonded_neighbours_Å": {"Ge11": "H145 1.54, Ge23 2.45, Ge27 2.46, Sb12 2.70", "Ge15": "H146 1.54, Ge27 2.45, Ge31 2.46, Ge16 2.52", "H145": "Ge11 1.54", "H146": "Ge15 1.54"}, "loewdin_charges_e": {"Ge11": 0.08, "Ge15": 0.09, "H145": -0.02, "H146": -0.01, "mean of all atoms": 0.03}, "moments_muB": {"cell": 1.0, "Ge16": 0.53}, "gap_eV": {"r²SCAN+rVV10": 0.69, "HSE06-D3(BJ)": 1.03}, "band_edges_from_the_vacuum_eV": {"r²SCAN+rVV10": {"highest_filled": -5.07, "lowest_empty": -4.38}, "HSE06-D3(BJ)": {"highest_filled": -5.17, "lowest_empty": -4.13}}, "dipole_e_Å": -0.1}, {"state": "the path's start", "is": "a minimum", "energy_eV": 0.0, "lengths_Å": {"H145–H146": 4.01, "Ge11–H145": 1.54, "Ge15–H146": 1.54}}, {"state": "the saddle", "is": "a saddle", "energy_eV": 1.64, "lengths_Å": {"H145–H146": 0.95, "Ge11–H145": 1.92, "Ge15–H146": 1.93}, "angles_deg": {"Ge11–H145–H146": 133, "Ge15–H146–H145": 136}, "imaginary_wavenumber_per_cm": 272, "stiff_vibrations_per_cm": [1442], "bonded_neighbours_Å": {"Ge11": "H145 1.92, Ge27 2.44, Ge23 2.53, Sb12 2.74", "Ge15": "H146 1.93, Ge27 2.42, Ge31 2.52, Ge16 2.52", "H145": "H146 0.95, Ge11 1.92", "H146": "H145 0.95, Ge15 1.93"}, "loewdin_charges_e": {"Ge11": 0.01, "Ge15": 0.04, "H145": 0.02, "H146": 0.01, "mean of all atoms": 0.03}, "moments_muB": {"cell": 1.0, "Ge16": 0.53}, "gap_eV": {"r²SCAN+rVV10": 0.67, "HSE06-D3(BJ)": 1.01}, "dipole_e_Å": -0.11}, {"state": "intermediate 1", "is": "a minimum", "energy_eV": 1.38, "lengths_Å": {"H145–H146": 0.75, "Ge11–H145": 3.17, "Ge15–H146": 3.2}}, {"state": "the path's end", "is": "a minimum", "energy_eV": 1.25, "lengths_Å": {"H145–H146": 0.74, "Ge11–H145": 4.52, "Ge15–H146": 3.07}, "stiff_vibrations_per_cm": [4374], "bonded_neighbours_Å": {"Ge11": "Ge27 2.47, Ge23 2.47, Sb12 2.72", "Ge15": "Ge31 2.44, Ge27 2.44, Ge16 2.52", "H145": "H146 0.74", "H146": "H145 0.74"}, "loewdin_charges_e": {"Ge11": 0.01, "Ge15": 0.21, "H145": 0.04, "H146": 0.05, "mean of all atoms": 0.03}, "moments_muB": {"cell": 1.0, "Ge11": 0.52}, "gap_eV": {"r²SCAN+rVV10": 0.68, "HSE06-D3(BJ)": 1.0}, "dipole_e_Å": -0.1}, {"state": "the surface after the step", "is": "a minimum", "bonded_neighbours_Å": {"Ge11": "Ge23 2.47, Ge27 2.47, Sb12 2.72", "Ge15": "Ge31 2.44, Ge27 2.44, Ge16 2.51"}, "loewdin_charges_e": {"Ge11": 0.02, "Ge15": 0.2, "mean of all atoms": 0.03}, "moments_muB": {"cell": 1.0, "Ge11": 0.52}, "gap_eV": {"r²SCAN+rVV10": 0.67, "HSE06-D3(BJ)": 0.99}, "band_edges_from_the_vacuum_eV": {"r²SCAN+rVV10": {"highest_filled": -5.09, "lowest_empty": -4.42}, "HSE06-D3(BJ)": {"highest_filled": -5.17, "lowest_empty": -4.19}}, "dipole_e_Å": -0.13}, {"state": "the leaving gas", "is": "a molecule of H₂", "lengths_Å": {"H145–H146": 0.74}, "stiff_vibrations_per_cm": [4431], "bonded_neighbours_Å": {"H145": "H146 0.74", "H146": "H145 0.74"}, "loewdin_charges_e": {"H145": 0.04, "H146": 0.04, "mean of all atoms": 0.04}, "homo_lumo_gap_eV": {"r²SCAN+rVV10": 10.91, "HSE06-D3(BJ)": 11.48}}]}, "structures": {"about": "Positions in Å of the reacting groups and the atoms that hold them, with the vacuum along +z. The slab is periodic in its plane, so two bonded atoms may be printed a cell apart. The minima and saddles are r²SCAN+rVV10's.", "the path's start": "Ge11 8.75 8.00 15.35; Sb12 11.43 7.98 15.74; Ge15 8.71 12.03 15.31; Ge16 11.23 11.99 15.34; Ge23 8.10 6.01 14.07; Ge27 8.11 10.00 14.07; Ge31 8.11 14.10 14.13; H145 8.10 7.98 16.74; H146 8.20 11.99 16.77", "the saddle": "Ge11 8.74 8.22 15.39; Sb12 11.45 8.02 15.73; Ge15 8.70 11.87 15.28; Ge16 11.22 11.95 15.31; Ge23 8.06 6.10 14.21; Ge27 8.15 10.00 13.83; Ge31 8.09 14.08 14.23; H145 8.37 9.59 16.69; H146 8.39 10.54 16.65", "the path's end": "Ge11 8.80 8.00 15.38; Sb12 11.50 8.00 15.73; Ge15 9.05 12.05 14.92; Ge16 11.44 11.99 15.72; Ge23 8.09 6.03 14.08; Ge27 8.09 9.97 14.07; Ge31 8.09 14.15 14.12; H145 7.63 11.78 17.57; H146 7.58 12.52 17.57"}, "run_times": ["relaxations with the learned potential PET-MAD and D3(BJ) (146 atoms): 38 s on 8 vCPUs (Intel Xeon).", "a run of our DFT code that needed more memory, 10 runs (144 to 146 atoms): 425 to 2,429 s each on 16 vCPUs (AMD EPYC, Intel Xeon, Intel Xeon 6975P-C).", "r²SCAN+rVV10 relaxation in our DFT code, with the learned potential PET-MAD choosing the steps, 6 runs (144 to 146 atoms): 311 to 1,720 s each on 32 vCPUs (AMD EPYC, Intel Xeon).", "r²SCAN+rVV10 single point in our DFT code, with a search for lower electronic states, 10 runs (144 to 146 atoms): 240 to 1,164 s each on 16 vCPUs (AMD EPYC, AMD EPYC 9755, Intel Xeon).", "search for the step's paths with the learned potential PET-MAD and D3(BJ) (146 atoms): 654 s on 16 vCPUs (AMD EPYC).", "r²SCAN+rVV10 search for saddles and their ends in our DFT code, with the learned potential PET-MAD choosing the steps (146 atoms): 8,233 s on 32 vCPUs (Intel Xeon).", "r²SCAN+rVV10 relaxation of a molecule in our DFT code, with the learned potential PET-MAD choosing the steps (2 atoms): 24 s on 8 vCPUs (AMD EPYC).", "r²SCAN+rVV10 single point of a molecule in our DFT code, with a search for lower electronic states (2 atoms): 23 s on 8 vCPUs (AMD EPYC).", "rev-vdW-DF2 single point of a molecule in our DFT code, with a search for lower electronic states (2 atoms): 31 s on 8 vCPUs (Intel Xeon).", "RPBE single point of a molecule in our DFT code, with a search for lower electronic states (2 atoms): 18 s on 8 vCPUs (Intel Xeon).", "HSE06-D3(BJ) single point of a molecule in our DFT code, with a search for lower electronic states (2 atoms): 31 s on 8 vCPUs (Intel Xeon).", "rev-vdW-DF2 single point in our DFT code, with a search for lower electronic states (146 atoms): 210 s on 16 vCPUs (AMD EPYC).", "RPBE single point in our DFT code, with a search for lower electronic states (146 atoms): 234 s on 16 vCPUs (Intel Xeon).", "HSE06-D3(BJ) single point in our DFT code, with a search for lower electronic states (146 atoms): 35 s on one H100.", "rev-vdW-DF2 single points on 3 structures in our DFT code, with a search for lower electronic states (146 atoms): 748 s on 16 vCPUs (Intel Xeon).", "RPBE single points on 3 structures in our DFT code, with a search for lower electronic states (146 atoms): 1,234 s on 16 vCPUs (Intel Xeon).", "HSE06-D3(BJ) single points on 3 structures in our DFT code, with a search for lower electronic states (146 atoms): 121 s on one H100.", "r²SCAN+rVV10 force constants by finite differences in our DFT code, 3 runs (144 to 146 atoms): 1,254 to 1,571 s each on 32 vCPUs (AMD EPYC).", "r²SCAN+rVV10 force constants by finite differences in our DFT code (2 atoms): 86 s on 8 vCPUs (Intel Xeon).", "r²SCAN+rVV10 force constants by finite differences in our DFT code (146 atoms): 3,139 s on 16 vCPUs (AMD EPYC)."]}